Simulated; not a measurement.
{"formula": "Eu(OH)Cl", "space_group": "P6_3mc", "property": "electric field gradients and quadrupole couplings", "method": {"name": "r²SCAN", "program": "dft", "known_error": "In our tests on 74 crystals, none a known magnet or with a U, 83 quadrupole couplings lay typically 10% from the measured ones, but small ones can be far off, and in four salts with nearly degenerate d orbitals Fe's Mössbauer splittings were mostly 1.6 to 3 times too large."}, "notes": ["The gradients are for atoms at rest. Vzz is the tensor's principal value of largest size. A coupling is the size of eQVzz/h, for the isotope's tabulated quadrupole moment Q (Stone, IAEA, INDC(NDS)-0833, 2021).", "Spin–orbit coupling is left out, which can move the gradients at and beside Eu. In our tests it moved some heavy elements' by next to nothing, and Bi's in Bi₂Se₃ by over half.", "We haven't compared a gradient at Eu with measurement, so the known error doesn't cover it.", "The gradients are those of the magnetic state, whose order, uneven filling of the orbitals or slight distortion can give a site a gradient or an asymmetry that the structure's symmetry forbids. Where it makes a site's atoms differ, the largest is given. An NQR line leaves out the hyperfine field of that order, which would split it.", "Our tests had no ²H. Where water or a CH₃, NH₃ or NH₄ group turns, a measured coupling is an average, and can be far smaller.", "The remaining notes are on the crystal's structure and ground state.", "r²SCAN can make the volume of a compound of divalent Eu 5% too small.", "r²SCAN puts europium's filled 4f states too high, so the real gap may be much wider than r²SCAN's.", "r²SCAN can choose the wrong magnetic order, or give one to a crystal that really has none."], "caution": "The crystal's structure or ground state is in some doubt; see the notes after the results.", "values": {"sites": {"Eu": {"Vzz_1e21_V_per_m2": 15.1, "asymmetry": 0.0, "isotope": "151Eu", "quadrupole_coupling_size_MHz": 330, "highest_NQR_line_MHz": 99.1}, "O": {"Vzz_1e21_V_per_m2": 12.2, "asymmetry": 0.0, "isotope": "17O", "quadrupole_coupling_size_MHz": 7.57, "highest_NQR_line_MHz": 2.27}, "H": {"Vzz_1e21_V_per_m2": 4.36, "asymmetry": 0.0, "isotope": "2H", "quadrupole_coupling_size_MHz": 0.301, "highest_NQR_line_MHz": 0.226}, "Cl": {"Vzz_1e21_V_per_m2": 1.38, "asymmetry": 0.0, "Vzz_axis": "along c (towards a neighbouring Eu)", "isotope": "35Cl", "quadrupole_coupling_size_MHz": 2.73, "highest_NQR_line_MHz": 1.36}}}, "structure": {"cell": {"a": 4.104, "c": 9.864}, "sites": [["Eu", "2b", "1/3", "2/3", 0], ["O", "2a", 0, 0, 0.0665], ["H", "2a", 0, 0, 0.1645], ["Cl", "2b", "1/3", "2/3", 0.3098]], "relaxed_in": "r²SCAN", "starting_structure": "a calculated one, made by putting other elements into a structure from the Materials Project or the Crystallography Open Database and relaxing it with the learned potential PET-OMat"}, "ground_state": {"method": "r²SCAN", "program": "dft", "energy_above_hull_meV_per_atom": 0, "magnetic_order": "ferromagnetic"}, "notes_on_the_results": {"notes": ["By Löwdin's projections, Cl's p orbital along the axis of Vzz holds 1.80 electrons, and the two across it 1.84 each on average. These counts move charge from anions to cations, so they compare only between sites with like neighbours, and to about 0.03 electron. In our tests an imbalance of under 0.2 electron followed the gradient poorly.", "The remaining notes are on the crystal's structure and ground state.", "Learned potentials relaxed some other structures of this formula and put them higher, and DFT didn't calculate them, so one may still be lower.", "Going by its formulas, the lowest mixture of competing phases holds more trivalent Eu than the crystal does. r²SCAN binds that ion too weakly, and so puts the crystal too low against that mixture."]}, "run_times": {"this_property": ["r²SCAN single point with electric field gradients (8 atoms, 324 k-points, spin-polarised): 51 s on 4 vCPUs (Intel Xeon).", "r²SCAN single point (8 atoms, 324 k-points, spin-polarised): 60 s on 4 vCPUs (Intel Xeon).", "Together these used 7.4 vCPU-minutes."]}}